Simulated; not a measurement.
{"formula": "In12Ga4Ir2O15", "space_group": "Pnn2", "property": "point defect", "of": {"defect": "O vacancy", "site": ["O", "4c", 0.2037, 0.5647, 0.2314]}, "method": {"name": "HSE06 supercell at one k-point, with the atoms held where r²SCAN left them after a search in PBEsol, and corrected for its size", "program": "VASP 6.6.1, with our DFT code for the band gap and the permittivities, and pydefect 0.10.1 for the correction", "known_error": "Seven anion vacancies' levels were 0.5 eV from measured ones on average."}, "notes": ["The remaining notes are on the crystal's structure and ground state.", "The gap of an oxide of Zn, Cd, In or tetravalent Sn in r²SCAN is often half the real one."], "caution": "Some of these results are doubtful; see the notes after them.", "values": {"host_band_gap_eV": 2.39, "stable_charges": [2, 0], "transition_levels": [{"charges": "+2/0", "above_valence_band_eV": 1.49, "below_conduction_band_eV": 0.9}]}, "structure": {"cell": {"a": 6.834, "b": 19.623, "c": 7.488}, "sites": [["In", "2a", 0, 0, 0], ["In", "2b", 0, 0.5, 0.4584], ["In", "4c", 0.0248, 0.1341, 0.2451], ["In", "4c", 0.0246, 0.3783, 0.7654], ["In", "4c", 0.0363, 0.1264, 0.7491], ["In", "4c", 0.0424, 0.3684, 0.2227], ["In", "4c", 0.2329, 0.7569, 0.9957], ["Ga", "4c", 0.224, 0.751, 0.4931], ["Ga", "4c", 0.2434, 0.5142, 1.0191], ["Ir", "4c", 0.2315, 0.8922, 0.9971], ["O", "2a", 0, 0, 0.5779], ["O", "4c", 0.0042, 0.8108, 0.5001], ["O", "4c", 0.0421, 0.3011, 0.9892], ["O", "4c", 0.1126, 0.4349, 0.9991], ["O", "4c", 0.2037, 0.5647, 0.2314], ["O", "4c", 0.2222, 0.7046, 0.2784], ["O", "4c", 0.2295, 0.7049, 0.7072], ["O", "4c", 0.2451, 0.5716, 0.8237]], "relaxed_in": "r²SCAN", "starting_structure": "a calculated one from the Materials Project"}, "ground_state": {"method": "r²SCAN", "program": "our DFT code", "energy_above_hull_meV_per_atom": 0, "magnetic_order": "none"}, "notes_on_the_results": {"notes": ["By its imaginary polar vibration the perfect crystal would distort at 0 K, and these numbers are for the undistorted form.", "Charges from +2 to −2 were calculated, in a supercell of 132 atoms whose images lie 10.1 Å apart. There, at one mean-value k-point, away from Γ, VASP relaxed 15 defect structures with PBEsol, and then, with r²SCAN, the best at each charge that the defect held. A relaxation stops, often at its first step in the second functional, once it is predicted to gain under 4 meV more in the first or 8 meV in the second, and that gain is counted. One that runs out of steps may have up to 50 meV left. The size correction (after Kumagai and Oba) uses a static permittivity taken as 22 to 46 by axis. In our DFT code's perturbation theory with r²SCAN a polar vibration is imaginary, at 144i cm⁻¹, so the crystal has no static permittivity of its own, and that vibration is taken as real and very soft. Of two sites it is on the one that is lowest at a charge of +2, by 0.63 eV in PBEsol. Its other charges were started only there, and on another site its levels may differ. Of the eight sites that O has, only three were calculated.", "VASP then ran HSE06 on five of the defect's structures and on the perfect cell, with the atoms held. Those are the states that were stable in r²SCAN or might become so, and the hybrid hasn't tested any other charge. The valence-band top is the perfect cell's highest level, moved by r²SCAN's step from its k-point to the true top, and the gap of 2.4 eV is HSE06's by our DFT code. These values leave out spin–orbit coupling, which hardly changes the ground state's gap.", "As the Fermi level rises through the gap, the defect's charge goes from +2 to 0. (+2/0) lies 1.49 eV above the valence-band top and 0.90 eV below the conduction-band bottom. It takes more than one electron at once (negative U), and there the charge +1 lies 0.12 eV higher. No negative state was found to be stable in the gap (though the crossing (0/−1) lies only 0.21 eV inside the conduction band).", "Counting from the valence-band top, the study from r²SCAN's energies, in the same gap, has (+2/0) at 1.45 eV.", "At a charge of +2, its nearest Ga (at first 1.89 Å away) moves about 0.4 Å outwards, and its 2 nearest In (at first 2.14 Å away) move about 0.15 Å outwards. At a charge of 0, its nearest Ga (at first 1.89 Å away) moves about 0.05 Å outwards, and its 2 nearest In (at first 2.14 Å away) move about 0.25 Å inwards."]}, "run_times": {"this_property": ["Our DFT code, r²SCAN single point (66 atoms, 12 k-points): 16 s on 16 vCPUs (AMD EPYC).", "Our DFT code, HSE06 single point with band energies (66 atoms, 9 k-points, bands at 2 k-points): 9.2 min on 32 vCPUs (AMD EPYC).", "Our DFT code, r²SCAN single point with band energies (66 atoms, 18 k-points, bands at 4 k-points): 41 s on 16 vCPUs (Intel Xeon).", "Our DFT code, r²SCAN DFPT Γ-point phonons, permittivity and Born charges with their ground state (66 atoms, 18 k-points, further k-points of its own for the field's response): 26 min on 16 vCPUs (AMD EPYC).", "pydefect, finite-size charge corrections, 20 runs: 2 to 4 s each on 4 vCPUs (AMD EPYC), summing to 57 s.", "Its runs, timed or not, include those on the perfect crystal, and the semilocal search for the defect's structures."]}}